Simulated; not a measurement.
{"formula": "BaCu6As2", "space_group": "P4/mmm", "property": "Bader charges", "method": {"name": "r²SCAN, with Bader's analysis of the density", "program": "our DFT code", "known_error": "In our tests on over 100 crystals, our DFT code's and VASP's mean charges of an element differed by 0.01 e in the median, and by about 0.3 e at most, in perchlorates, where our DFT code's match a calculation with all the electrons."}, "notes": ["Sites are numbered by element in the order of the structure's list, and are given only where an element's atoms differ by 0.05 e or more.", "A Bader charge is not an oxidation state: in a salt it's usually smaller, and in an alloy it also counts how the atoms share the space.", "Our own script averages the atoms' charges, and gives any maximum of the density on a bond between two like atoms of a non-metal or metalloid to those atoms.", "Electrons between the atoms, as in an electride, count as an atom's unless the density has a maximum there."], "values": {"mean_charges_e": {"Ba": 1.34, "Cu": 0.06, "As": -0.85}, "charges_of_unlike_sites_e": {"Cu1": -0.05, "Cu2": 0.08, "Cu3": 0.08}, "mean_basin_volumes_Å3": {"Ba": 26.3, "Cu": 12.8, "As": 24.4}}, "structure": {"cell": {"a": 4.158, "c": 8.801}, "sites": [["Ba", "1a", 0, 0, 0], ["Cu", "1b", 0, 0, 0.5], ["Cu", "1d", 0.5, 0.5, 0.5], ["Cu", "4i", 0, 0.5, 0.3429], ["As", "2h", 0.5, 0.5, 0.2032]], "relaxed_in": "r²SCAN", "starting_structure": "a calculated one from the Materials Project"}, "ground_state": {"method": "r²SCAN", "program": "our DFT code", "energy_above_hull_meV_per_atom": 14, "magnetic_order": "none"}, "run_times": {"this_property": ["Our DFT code, r²SCAN single point with Bader charges (9 atoms, 576 k-points): 29 s on 4 vCPUs (AMD EPYC)."]}}